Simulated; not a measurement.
{"formula": "PbSe", "space_group": "Fm-3m", "property": "the electronic and static permittivities, Born charges and optical vibrations at Γ", "method": {"name": "the dielectric response, starting from the crystal as relaxed in PBEsol", "program": "our DFT code", "as_run": ["Our DFT code calculated the response to a field and the vibrations at Γ by perturbation theory in PBEsol, for the relaxed crystal."], "in_general": "Perturbation theory gives the electronic permittivity and, except in most magnets, the Born charges. Where it can't take the ground state's functional, another stands in. Harmonic vibrations give the ions' part. Against measurements, r²SCAN's electronic permittivity was typically 5% off (HSE06's 2%), at worst 31% high or 66% low, and the top frequency 3%. Across 120 crystals, r²SCAN's static permittivity was typically 4% off below 20, and 21% above. Our DFT code gives the electrons' response and force constants. A repeat uses VASP. Our own scripts take slopes where runs give only forces or Berry phases, impose symmetry and sum rules, find the modes, and apply Gonze and Lee's formulas."}, "notes": ["Our DFT code calculated the response to a field and the vibrations at Γ by perturbation theory in PBEsol, for the relaxed crystal."], "caution": "Some of these results are doubtful; see the notes after them.", "values": {"electronic_permittivity": null, "static_permittivity": null, "refractive_index": null, "birefringence": null, "lowest_optical_vibration_at_Γ_in_cm⁻¹": null, "highest_vibration_at_Γ_without_the_longitudinal_shift_in_cm⁻¹": null, "highest_vibration_at_Γ_with_the_longitudinal_shift_in_cm⁻¹": null}, "structure": {"cell": {"a": 6.1}, "sites": [["Pb", "4a", 0, 0, 0], ["Se", "4b", 0.5, 0.5, 0.5]], "relaxed_in": "PBEsol", "starting_structure": "a measured one from the Crystallography Open Database"}, "notes_on_the_results": {"notes": ["This tool's values are printed only as calculated, and are too unsure to count as results. In PBEsol the least direct gap is only 0.16 eV, which is under the limit that we set for relying on the response to a field.", "Electronic permittivity ε∞, with the ions held: 25.23. Well below the gap and above the vibrations, the mean gives a refractive index of 5.023. In PBEsol, whose gaps are usually too narrow, the least direct gap is only 0.16 eV, and spin–orbit coupling is left out, so the index and the figures that follow from it may be far off.", "Born charges in e, as means over directions: Pb +4.84, Se −4.84.", "Static permittivity, with the ions free and the cell held: 166. The ions' part comes from the vibration at 50 cm⁻¹, whose kinetic energy is 72% Se and 28% Pb.", "Optical vibrations at Γ, without the longitudinal shift, in cm⁻¹: 50* (×3). Those marked * are infrared-active. With the field that a long polar wave brings, the highest frequency in any direction is 129 cm⁻¹."], "on_the_method": {"caveats": ["This tool's values are printed only as calculated, and are too unsure to count as results.", "In PBEsol, whose gaps are usually too narrow, the least direct gap is only 0.16 eV, and spin–orbit coupling is left out, so the index and the figures that follow from it may be far off."]}}, "run_times": {"this_calculation": ["Our DFT code, PBEsol DFPT Γ-point phonons, permittivity and Born charges with their ground state (2 atoms, 9×9×9 k-mesh, 12×12×12 non-uniform k-mesh for the field's response in a reduced basis): 25 s on 4 vCPUs (Intel Xeon).", "Our DFT code, PBEsol DFPT Γ-point phonons with their ground state (2 atoms, 14×14×14 k-mesh): 15 s on 4 vCPUs (Intel Xeon).", "Together these used 2.7 vCPU-minutes."]}}